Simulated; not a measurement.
{"material": "amorphous HfSiO₄", "defect": "interstitial K", "method": "These results are calculated by density functional theory, in the hybrid HSE06 unless a key names another functional. The film is modelled by 6 periodic cells, with no surface, which were chosen from 8 for a low energy, a wide gap and few dangling bonds. First the learned potential PET-MAD-S 1.6 quenched them from the melt at about 70 K/ps, with springs to keep hot anions from pairing. r²SCAN then aged each by keeping whichever of over 100 local disturbances lowered it, and r²SCAN+rVV10 relaxed it to zero stress. Plain r²SCAN then relaxed its atoms once more. Each site is a random hollow of a cell. The film only relaxes about the defect, and isn't melted or annealed with it, so an impurity that was there during growth may be bonded otherwise. The search can move the defect by a bond or more, and to another place at each charge. Our plane-wave PAW DFT code relaxed each charge at fixed volume and spin, first in r²SCAN (500 eV) from distorted starts and from the neighbouring charges' structures, and then in HSE06 (450 eV) from the best of those, at Γ. Spin–orbit coupling and zero-point motion are left out. Charged cells have Kumagai and Oba's correction, and vertical levels that of Gake et al., both in our own code, with the film's dielectric constants from perturbation theory in r²SCAN, at Γ in one to three of its cells.", "known_error": "In our tests, mostly on vacancies, H and main-group guests in oxides and nitrides, a site's thermodynamic level in HSE06 moved by 0.05 eV in VASP at the same structures (root mean square), by 0.2 in a cell four times as large, and by 0.2 with 60% more starts, which moved a mean of six sites by 0.1. Most hardly moved, and a few by 1 eV or more. Those starts moved HSE06's vertical levels by 0.4 eV, and formation energies in both HSE06 and r²SCAN by 0.2, apart from two sites in Si₃N₄. Where we compared them, HSE06's gaps of such cells lay from about 1.5 eV under measured ones (SiO₂ and AlN) to about 1 over (Nb₂O₅), so whether a level near an edge is in a real film's gap isn't settled.", "check_against_measurements": "In HSE06, eleven vertical levels in amorphous oxides were 0.9 eV from measured absorption, photoemission and detrapping energies (root mean square), which misses our bar of 0.6, though an absorption also has the attraction that these leave out. The error in a change was 1.2 eV, against 2.1 for predicting none. HSE06's thermodynamic levels in two silicate glasses failed against redox potentials in melts: under 80% of pairs were in order, and changes were worse than predicting none. A melt compensates each charge and these cells don't, and the errors follow the defect's charge, by about 1 eV for each unit.", "definitions": "A level is the Fermi level at which two relaxed charges are equal in energy, whatever barrier lies between them. A vertical level keeps the atoms of its first charge, and has no attraction between electron and hole. Each method's edges are its own highest filled and lowest empty levels of the same cell with nothing added. They can be tail states, and they and the film's own traps can lie on the miscoordinated atoms that a fast quench leaves. U is the level at which a charge gains an electron less that at which it loses one. It is given only at sites where every carrier is on or beside the defect, and the spin on the K changes in both steps with no bond between anions made or broken, so its mean needn't be the difference of the mean levels. A carrier counts as spread if under about half of it lies in a sphere of 15 atoms' volume. So small a cell can't hold a shallow, hydrogen-like state. A state with no unpaired electron is spin-restricted. Each method has its own state of each charge, which is the lowest that it found, except that one with a spread carrier has to be 0.7 eV lower to count, and one with a carrier trapped elsewhere 0.5 eV. Charges that weren't tried can be lower, as the film itself can trap further carriers. A bond is any contact within 0.45 Å of the covalent radii's sum that no third atom bridges at over 80°. Formation energies have the Fermi level at the method's own valence edge, and exchange atoms with bcc K. They leave out what the glass itself gained, where undoing the defect shows a gain. If the K held all the change, its formal valence would be the charge. An atom's spin or share is that in its Voronoi cell.", "charges_tried": ["+1", "0"], "site": "1 of 6", "place_angstrom": [4.28, 8.01, 2.91], "the_host_cells_atoms_by_number_of_bonds_in_r2scan": {"Hf": {"5": 2, "6": 12, "7": 2, "8": 2}, "O": {"2": 36, "3": 31, "4": 5}, "Si": {"4": 17, "5": 1}}, "structure_before_relaxing_made_from_the_r2scan_host": {"lattice_angstrom": [[11.572, 0.355, 0.356], [0.357, 11.033, -0.283], [0.352, -0.285, 11.253]], "positions_angstrom": {"Hf1": [3.25, 3.2, 6.67], "Hf2": [8.77, 5.44, 6.01], "Hf3": [0.59, 6.2, 6.61], "Hf4": [2.67, 8.62, 6.15], "Hf5": [2.84, 6.57, 9.41], "Hf6": [0.67, 9.71, -0.12], "Hf7": [3.5, 2.41, 3.36], "Hf8": [0.32, 1.63, 1.77], "Hf9": [6.57, 3.13, 6.55], "Hf10": [3.47, 0.75, 0.31], "Hf11": [0.49, 3.52, 4.79], "Hf12": [5.27, 6.72, 6.67], "Hf13": [10.59, 7.65, 10.1], "Hf14": [1.68, 0.74, 9.2], "Hf15": [11.48, 4.37, 10.07], "Hf16": [1.31, 0.48, 5.88], "Hf17": [6.05, 4.79, 9.26], "Hf18": [9.54, 1.51, 6.75], "O19": [0.95, 11.45, 3.17], "O20": [2.25, 2.2, 5.0], "O21": [1.36, 9.3, 1.7], "O22": [9.23, 7.22, 6.86], "O23": [10.44, 0.63, 1.52], "O24": [2.72, 4.37, 1.02], "O25": [3.57, 7.61, -0.39], "O26": [12.03, 2.6, 9.55], "O27": [6.79, 7.86, 6.3], "O28": [2.51, 6.87, 7.48], "O29": [1.27, 7.74, 10.05], "O30": [8.77, 8.81, 4.76], "O31": [7.35, 1.3, 6.93], "O32": [4.82, 6.25, 8.56], "O33": [0.79, 5.78, 1.98], "O34": [4.19, 7.6, 5.08], "O35": [7.98, 6.93, 1.69], "O36": [8.7, 7.55, 10.51], "O37": [-0.24, 2.93, 3.08], "O38": [8.14, 6.01, 4.29], "O39": [10.87, 5.4, 5.78], "O40": [4.35, 8.7, 7.47], "O41": [11.38, 2.32, 6.17], "O42": [5.96, 10.83, 7.88], "O43": [2.33, 1.64, 7.45], "O44": [4.88, 3.63, 7.69], "O45": [1.59, -0.82, 7.57], "O46": [10.54, 9.04, 8.75], "O47": [7.94, 2.31, 10.97], "O48": [0.63, 8.27, 6.69], "O49": [7.37, 4.51, 2.29], "O50": [1.61, 0.21, 11.35], "O51": [9.88, 5.38, 2.55], "O52": [4.13, 5.16, 5.46], "O53": [1.75, 9.58, 4.54], "O54": [8.53, -0.8, 2.84], "O55": [9.13, 0.39, 5.13], "O56": [3.86, 10.68, 9.33], "O57": [8.26, 9.83, 7.06], "O58": [7.31, 3.33, 8.68], "O59": [2.26, 4.65, 9.83], "O60": [8.8, 3.46, 6.42], "O61": [4.78, 4.02, 10.45], "O62": [3.35, 6.24, 2.9], "O63": [3.01, 2.12, 10.37], "O64": [1.59, 4.37, 6.51], "O65": [11.44, 6.11, 8.83], "O66": [4.05, 9.95, 0.64], "O67": [9.31, 1.62, 8.73], "O68": [11.15, 5.99, 11.46], "O69": [11.04, 9.53, 3.81], "O70": [12.18, 10.65, 9.55], "O71": [4.76, 1.98, 5.74], "O72": [7.08, 1.96, 2.25], "O73": [11.33, 11.1, 6.94], "O74": [7.05, 5.64, 10.69], "O75": [2.15, 4.15, 3.54], "O76": [9.59, 4.01, 9.84], "O77": [5.38, 1.24, 0.36], "O78": [3.33, -0.32, 5.83], "O79": [6.33, 10.63, 5.29], "O80": [10.3, 9.41, 0.4], "O81": [6.86, 3.3, 4.59], "O82": [6.02, 8.14, 0.68], "O83": [4.99, 3.48, 2.77], "O84": [5.7, 8.91, 9.7], "O85": [4.37, 0.65, 3.6], "O86": [2.46, 1.77, 1.84], "O87": [7.9, 0.17, 0.53], "O88": [1.85, 6.72, 5.0], "O89": [11.48, 3.96, 0.87], "O90": [6.81, 5.27, 6.91], "Si91": [6.59, 3.31, 3.01], "Si92": [7.07, 10.86, 6.71], "Si93": [3.26, 3.67, 10.72], "Si94": [2.26, 5.2, 2.3], "Si95": [9.12, -0.37, 1.41], "Si96": [0.91, 9.81, 3.16], "Si97": [11.12, 5.43, 1.56], "Si98": [4.96, 9.76, 8.54], "Si99": [8.31, 8.41, 6.26], "Si100": [9.52, 10.05, 4.04], "Si101": [4.74, 8.7, -0.11], "Si102": [7.26, 7.19, 0.26], "Si103": [11.75, 9.94, 8.05], "Si104": [6.94, 1.49, 0.7], "Si105": [8.58, 2.77, 9.56], "Si106": [3.35, 6.29, 4.53], "Si107": [4.61, 0.39, 5.17], "Si108": [8.31, 5.74, 2.7], "K109": [4.28, 8.01, 2.91]}}, "gap_in_hse06_ev": 5.88, "gap_in_r2scan_ev": 4.72, "levels": [{"charges": "+1/0", "above_valence_edge_in_hse06_ev": 4.95, "below_conduction_edge_in_hse06_ev": 0.93, "above_valence_edge_in_r2scan_ev": 4.08, "notes_on_hse06": ["Here a carrier lies mainly on the film's atoms beyond the defect's first neighbours at charge 0, in a trap that the film has anyway or that the defect made."]}], "states_in_hse06": [{"charge": "+1", "unpaired_electrons": 0, "lowest_of_the_charges_tried_at_fermi_levels": "below 4.95 eV", "formation_energy_in_r2scan_ev": -5.75, "correction_included_in_hse06_ev": 0.41, "bonds_of_the_added_K": "O at 2.67, O at 2.75, O at 2.87, O at 2.90, O at 3.01, O at 3.03 Å", "unpaired_electrons_tried_in_either_method": [0], "starts": {"HSE06": 1, "r²SCAN": 7}, "largest_force_ev_per_angstrom": 0.031, "relaxed_positions_of_atoms_that_moved_over_0.15_angstrom": {"O27": [6.76, 7.84, 6.15], "K109": [6.28, 8.84, 3.21]}}, {"charge": "0", "unpaired_electrons": 1, "carriers": "some trapped elsewhere in the film", "lowest_of_the_charges_tried_at_fermi_levels": "above 4.95 eV", "formation_energy_in_r2scan_ev": -1.67, "bonds_of_the_added_K": "O at 2.66, O at 2.72, O at 2.88, O at 2.90, O at 3.00, O at 3.02 Å", "atoms_with_most_spin": [{"atom": "Hf1", "spin": 0.41, "from_the_added_atom_angstrom": 6.8, "bonds": "O at 2.01, O at 2.04, O at 2.09, O at 2.18, O at 2.25, O at 2.49 Å"}, {"atom": "Hf7", "spin": 0.23, "from_the_added_atom_angstrom": 5.2, "bonds": "O at 1.95, O at 2.04, O at 2.05, O at 2.08, O at 2.25, O at 2.54 Å"}], "unpaired_electrons_tried_in_either_method": [1], "starts": {"HSE06": 2, "r²SCAN": 15}, "largest_force_ev_per_angstrom": 0.037, "relaxed_positions_of_atoms_that_moved_over_0.15_angstrom": {"Hf7": [3.6, 2.43, 3.54], "O20": [2.12, 2.1, 4.97], "O52": [4.16, 5.31, 5.5], "K109": [6.28, 8.84, 3.18]}}]}